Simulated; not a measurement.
{"formula": "La2NiPt3In2", "space_group": "P3m1", "property": "relaxed structure and formation energy", "method": {"name": "r²SCAN", "program": "our DFT code", "known_error": "On alloys and other crystals with few anions or none in our tests, it missed measured formation enthalpies by 0.05 eV per atom and volumes by 1.5% on average. Its competing phases and elements may have used any of our builds. Put on one zero, their energies agreed within 0.13 meV per atom in nine of ten, but about one magnetic run in fifty ended in another state."}, "notes": ["A learned potential took the relaxation's first steps, and DFT finished it. No distortion of lower symmetry was looked for, except any that an order of spins or orbitals brings, so the crystal may be unstable against one.", "The values with spin–orbit coupling rest on a further run, with no atom moved. All the others leave it out. In our tests on six compounds, our DFT code and VASP differed by 0.01 eV per atom on average in the coupling's effect on the formation energy.", "The hull is built from a list of measured and predicted phases of these elements, in the same method. Most of those were relaxed by a learned potential and then loosely by DFT, which in a few left the potential's cell as it was.", "In our tests the cohesive energies of 22 transition metals missed by 0.4 eV per atom on average, and a compound carries its elements' errors in proportion.", "The states at the Fermi level are averaged over about 0.1 eV.", "A label such as La1 counts that element's sites, in the structure's order.", "Our list of phases has no other structure of this formula, so none was compared."], "structure": {"cell": {"a": 4.59, "c": 9.545}, "sites": [["La", "1a", 0, 0, 0], ["La", "1b", "1/3", "2/3", 0.502], ["Ni", "1a", 0, 0, 0.2995], ["Pt", "1a", 0, 0, 0.6649], ["Pt", "1b", "1/3", "2/3", 0.1895], ["Pt", "1b", "1/3", "2/3", 0.8296], ["In", "1c", "2/3", "1/3", 0.2564], ["In", "1c", "2/3", "1/3", 0.7493]], "relaxed_in": "r²SCAN", "before_relaxation": {"source": "a calculated one from the Open Quantum Materials Database", "space_group": "P3m1", "cell": {"a": 4.639, "c": 9.356}, "sites": [["La", "1a", 0, 0, 0], ["La", "1b", "1/3", "2/3", 0.4959], ["Ni", "1a", 0, 0, 0.3205], ["Pt", "1a", 0, 0, 0.6527], ["Pt", "1b", "1/3", "2/3", 0.175], ["Pt", "1b", "1/3", "2/3", 0.8318], ["In", "1c", "2/3", "1/3", 0.2548], ["In", "1c", "2/3", "1/3", 0.7462]]}}, "values": {"formation_energy_eV_per_atom": -0.859, "energy_above_hull_meV_per_atom": 76, "cohesive_energy_eV_per_atom": 5.15, "band_gap_eV": 0.0, "states_at_fermi_level_per_eV_per_atom": 0.49, "unenhanced_sommerfeld_coefficient_mJ_per_K2_per_mol_of_atoms": 1.16, "density_g_per_cm3": 10.98, "volume_Å3_per_atom": 21.77, "magnetic_order": "none", "formation_energy_with_spin_orbit_eV_per_atom": -0.833, "band_gap_with_spin_orbit_eV": 0.0, "states_at_fermi_level_with_spin_orbit_per_eV_per_atom": 0.51, "dimensions_of_bonding": 3, "is_polar": true, "nearest_neighbours_Å": {"Ni–In": 2.68, "Pt–In": 2.73, "La–Ni": 2.86, "La–Pt": 2.98}, "neighbours": {"La1": "1 Ni at 2.86 Å, 7 Pt (3 at 3.11, 1 at 3.20 and 3 at 3.21 Å) and 6 In (3 at 3.57 and 3 at 3.61 Å)", "La2": "5 Pt (1 at 2.98, 3 at 3.07 and 1 at 3.13 Å), 3 Ni at 3.28 Å and 6 In (3 at 3.54 and 3 at 3.55 Å)", "Ni": "3 In at 2.68 Å, 4 Pt (3 at 2.85 and 1 at 3.49 Å) and 4 La (1 at 2.86 and 3 at 3.28 Å)", "Pt1": "3 In at 2.77 Å, 4 La (3 at 3.07 and 1 at 3.20 Å), 3 Pt at 3.08 Å and 1 Ni at 3.49 Å", "Pt2": "3 In at 2.73 Å, 3 Ni at 2.85 Å, 4 La (1 at 2.98 and 3 at 3.21 Å) and 1 Pt at 3.44 Å", "Pt3": "3 In at 2.76 Å, 4 Pt (3 at 3.08 and 1 at 3.44 Å) and 4 La (3 at 3.11 and 1 at 3.13 Å)", "In1": "3 Ni at 2.68 Å, 3 Pt at 2.73 Å and 6 La (3 at 3.54 and 3 at 3.61 Å) [distorted icosahedron]", "In2": "6 Pt (3 at 2.76 and 3 at 2.77 Å) and 6 La (3 at 3.55 and 3 at 3.57 Å)"}, "lowest_mixture_of_other_formulas": [{"formula": "La3Pt4In4", "space_group": "Immm", "share_of_atoms": 0.659, "formation_energy_eV_per_atom": -1.033, "structure_is_from": "Alexandria"}, {"formula": "LaNi3Pt2", "space_group": "Cmmm", "share_of_atoms": 0.25, "formation_energy_eV_per_atom": -0.605, "structure_is_by_analogy": true}, {"formula": "La7Pt16", "space_group": "I-42m", "share_of_atoms": 0.06, "formation_energy_eV_per_atom": -1.148, "structure_is_by_analogy": true}, {"formula": "LaPtIn", "space_group": "P-62m", "share_of_atoms": 0.031, "formation_energy_eV_per_atom": -1.104, "structure_is_from": "the Materials Project"}], "energy_above_that_mixture_meV_per_atom": 76}, "notes_on_the_results": {"notes": ["The formation energy is relative to double hcp La, ferromagnetic fcc Ni, fcc Pt and tetragonal In.", "No lower state came from starting with parallel or opposed spins."]}, "run_times": {"relaxation_and_ground_state": ["The learned potential PET-OMat, first guess at the structure, which DFT may not use (8 atoms): 8 s on 4 vCPUs (AMD EPYC).", "Our DFT code, r²SCAN single point, 7 runs (8 atoms): from 10 s (243 k-points, light settings) to 24 s (576 k-points) on 4 vCPUs (AMD EPYC), summing to 2.0 min.", "Our DFT code, r²SCAN single point, 3 runs (16 atoms, 128 k-points, spin-polarised, light settings): 8 to 34 s each on 16 vCPUs (AMD EPYC), summing to 71 s.", "Our DFT code, r²SCAN relaxation (8 atoms, 243 k-points, 6 steps): 33 s on 4 vCPUs (AMD EPYC).", "Our DFT code, r²SCAN single point with band energies (8 atoms, 300 k-points, bands at 167 k-points): 14 s on 16 vCPUs (AMD EPYC).", "Our DFT code, r²SCAN single point with density of states (8 atoms, 144 k-points, 1,152-point k-mesh for the density of states): 21 s on 4 vCPUs (AMD EPYC).", "Our DFT code, r²SCAN+SOC single point with density of states (8 atoms, 144 k-points, 1,152-point k-mesh for the density of states): 16 s on 16 vCPUs (AMD EPYC).", "Together these used 39 vCPU-minutes."]}}